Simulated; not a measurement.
{"material": "amorphous Si₅₈N₄₂ at 2.911 g/cm³", "family": "covalent amorphous films", "design": {"base": "Si", "second": "N", "second_percent": 42, "third": null, "third_percent": 0, "fourth": null, "fourth_percent": 0, "packing": 105}, "nominal_atomic_percent": {"N": 42.0, "Si": 58.0}, "method": "One cell of this glass, which learned potentials quenched from the melt and DFT then relaxed. One cell's values scatter about the glass's. Springs hindered gas molecules from forming while it was hot, and where there is Si they also hinder any O from bonding to C or H. The density is an input. So fast a quench leaves far more dangling bonds than a real film has, and the composition may really crystallise or unmix. VASP then calculated the cells in r²SCAN+rVV10 at one k-point, without spin. A cell counts as relaxed if no force is over 0.15 eV/Å. A learned potential proposes how the ions follow a strain or a field, and directions in which it slides are pinned. That can leave one cell's modulus a fifth too high. The moduli are Voigt's averages, an upper bound. Neighbours are counted within 0.4 Å of the sum of their covalent radii but not across four-membered rings, and their means are over the atoms other than hydrogen. The mean bond length averages each kind of bond's median, and leaves out bonds to hydrogen. The formation energy is from the elements' crystals and molecules, whose runs had their own cutoff and k-meshes, with no correction. The electrons' responses are plain r²SCAN's. The spectrum is of independent electrons on a finer mesh, with the empty bands raised by HSE06's shift. The index is at 633 nm, from ε∞ in a finite field, with that spectrum's dispersion. A defect's absorption can pull a cell's index below √ε∞.", "check_against_measurements": {"summary": "Against measurements on deposited films, at their measured densities, this method's mean error, and its root-mean-square error in a change, were: Young's modulus 15% high and 31% (9 cases, and 4 with no value); index 31% high and 76% (10 cases, and 7 with no value); dielectric constant κ 4% low and 23% (13 cases, and 1 with no value). Over amorphous materials of all sorts, they were 1% high and 2% for 50 bond lengths, and 1% high and 13% for 53 coordination numbers. The index did no better than predicting no change. No formation energy or thermal conductivity was compared.", "properties": {"Young's modulus": {"bar": "missed, with an error in a change of 31%, against a bar of 22% and 143% for predicting no change", "least_change_taken_as_resolved": "37%"}, "dielectric constant κ": {"bar": "missed, with an error in a change of 23%, against a bar of 15% and 40% for predicting no change", "least_change_taken_as_resolved": "27%"}, "mean bond length": {"bar": "missed, with an error in a change of 2.7% among films, against a bar of 2% and 22% for predicting no change", "least_change_taken_as_resolved": "4%"}, "mean coordination number": {"bar": "missed, with an error in a change of 13% (15% among films), against a bar of 10% and 69% for predicting no change", "least_change_taken_as_resolved": "17%"}}, "failed": {"refractive index": "an error in a change of 76%, against a bar of 3.5% and 18% for predicting no change"}}, "atoms_in_the_cell": {"N": 42, "Si": 58}, "density_g_per_cm3": 2.911, "youngs_modulus_gpa": 216.675, "mean_coordination": 3.6, "mean_bond_length_angstrom": 1.929, "formation_energy_ev_per_atom": -0.654, "pressure_gpa": 0.705, "bulk_modulus_gpa": 146.13, "shear_modulus_gpa": 86.471, "hse06_gap_between_levels_at_gamma_ev": 0.547, "failures": ["It gave no response to a field. The electrons didn't reach self-consistency."], "structure_from_the_learned_potential": {"cubic_cell_side_angstrom": 10.814, "positions_angstrom": {"N": [[9.959, 4.951, 4.523], [0.13, 1.35, 1.901], [1.332, 9.622, 2.139], [1.594, 3.633, 2.952], [9.938, 9.5, 7.794], [9.48, 3.704, 2.328], [7.944, 1.382, 1.645], [8.984, 2.733, 4.97], [7.569, 8.608, 6.72], [10.205, 7.039, 6.288], [8.532, 0.258, 5.852], [2.186, 6.891, 1.803], [6.94, 4.36, 3.8], [4.523, 0.047, 3.689], [6.714, 9.559, 1.713], [3.485, 1.182, 6.046], [10.687, 9.786, 4.735], [1.718, 0.853, 4.028], [7.293, 6.782, 2.124], [2.682, 8.858, 4.291], [3.964, 3.844, 4.819], [5.355, 2.454, 2.535], [0.261, 10.482, 10.436], [3.977, 9.048, 1.647], [4.772, 5.656, 2.689], [5.407, 8.157, 3.79], [8.015, 8.93, 4.032], [8.679, 6.681, 8.213], [9.963, 1.996, 8.692], [6.144, 1.941, 5.067], [7.463, 2.531, 7.334], [1.648, 5.941, 4.804], [1.251, 3.206, 5.525], [5.902, 10.264, 5.964], [9.492, 9.833, 1.957], [0.584, 0.916, 6.617], [8.263, 10.314, 10.253], [10.481, 7.489, 3.417], [2.937, 1.42, 1.708], [8.545, 3.822, 9.647], [6.876, 4.125, 1.146], [9.819, 4.22, 7.139]], "Si": [[6.973, 6.442, 8.164], [2.63, 3.431, 8.214], [1.596, 1.889, 2.648], [4.944, 0.655, 5.232], [2.375, 8.435, 7.354], [6.539, 2.431, 1.27], [5.556, 3.234, 4.063], [5.223, 10.039, 0.924], [1.417, 9.964, 3.876], [7.386, 4.783, 10.451], [2.332, 7.725, 9.646], [0.839, 4.244, 10.686], [9.789, 9.634, 9.593], [6.098, 9.333, 7.437], [10.739, 6.443, 4.765], [7.491, 9.751, 5.457], [2.725, 7.301, 5.142], [1.687, 0.357, 9.673], [5.498, 1.534, 10.125], [4.54, 7.648, 7.66], [2.218, 4.245, 4.477], [8.077, 10.485, 1.206], [10.048, 7.521, 10.8], [0.59, 6.178, 9.492], [10.174, 10.567, 6.269], [4.132, 9.22, 3.4], [3.884, 1.429, 7.744], [0.756, 1.743, 8.153], [7.766, 1.82, 5.766], [6.624, 10.297, 9.548], [5.818, 2.763, 7.939], [9.897, 2.842, 10.23], [3.58, 5.853, 1.406], [4.345, 6.618, 10.123], [6.865, 8.295, 2.9], [9.101, 8.056, 7.217], [8.837, 3.172, 8.098], [4.302, 4.127, 6.598], [0.248, 4.472, 2.11], [8.668, 3.998, 3.832], [10.081, 5.85, 7.611], [0.139, 10.524, 1.334], [6.464, 5.273, 2.375], [6.211, 7.929, 9.865], [9.657, 9.021, 3.527], [1.826, 1.526, 5.57], [0.385, 6.768, 1.98], [10.347, 3.645, 5.606], [4.478, 1.012, 2.277], [3.46, 10.082, 8.652], [4.768, 6.607, 4.25], [2.393, 8.532, 1.183], [7.853, 6.903, 0.415], [5.485, 4.8, 9.171], [5.619, 6.005, 6.34], [3.168, 1.74, 0.014], [3.102, 3.998, 10.546], [9.477, 2.193, 1.519]]}}, "structure_relaxed_by_dft": {"cubic_cell_side_angstrom": 10.814, "positions_angstrom": {"N": [[9.937, 4.967, 4.543], [0.124, 1.362, 1.877], [1.347, 9.626, 2.123], [1.584, 3.64, 2.93], [9.949, 9.519, 7.806], [9.471, 3.706, 2.357], [7.934, 1.381, 1.701], [8.968, 2.746, 4.986], [7.597, 8.646, 6.733], [10.226, 7.041, 6.318], [8.537, 0.264, 5.825], [2.188, 6.899, 1.834], [6.93, 4.363, 3.809], [4.512, 0.047, 3.678], [6.724, 9.558, 1.708], [3.459, 1.156, 6.032], [10.695, 9.789, 4.741], [1.708, 0.867, 4.005], [7.263, 6.799, 2.09], [2.684, 8.848, 4.274], [3.93, 3.839, 4.801], [5.328, 2.454, 2.548], [0.285, 10.495, 10.432], [3.985, 9.069, 1.608], [4.759, 5.651, 2.742], [5.396, 8.158, 3.772], [8.02, 8.915, 4.024], [8.682, 6.691, 8.23], [9.928, 1.982, 8.685], [6.133, 1.945, 5.051], [7.436, 2.509, 7.324], [1.635, 5.939, 4.805], [1.233, 3.217, 5.505], [5.917, 10.278, 5.932], [9.507, 9.84, 1.964], [0.574, 0.943, 6.612], [8.278, 10.348, 10.28], [10.474, 7.495, 3.419], [2.932, 1.401, 1.665], [8.503, 3.801, 9.652], [6.883, 4.131, 1.178], [9.796, 4.222, 7.153]], "Si": [[6.998, 6.344, 8.104], [2.625, 3.41, 8.198], [1.596, 1.894, 2.615], [4.939, 0.663, 5.22], [2.544, 8.302, 7.401], [6.534, 2.444, 1.315], [5.532, 3.249, 4.071], [5.254, 10.042, 0.865], [1.423, 9.971, 3.866], [7.355, 4.764, 10.467], [2.352, 7.571, 9.667], [0.753, 4.184, 10.706], [9.795, 9.669, 9.6], [6.164, 9.461, 7.465], [10.729, 6.447, 4.776], [7.5, 9.751, 5.436], [2.7, 7.303, 5.156], [1.71, 0.377, 9.644], [5.547, 1.651, 10.142], [4.76, 7.72, 7.655], [2.197, 4.249, 4.463], [8.085, 10.495, 1.232], [10.039, 7.551, 10.8], [0.54, 6.13, 9.548], [10.176, 10.586, 6.267], [4.132, 9.227, 3.377], [3.873, 1.365, 7.738], [0.737, 1.774, 8.157], [7.747, 1.814, 5.754], [6.628, 10.383, 9.597], [5.779, 2.674, 7.896], [9.838, 2.809, 10.226], [3.576, 5.855, 1.447], [4.392, 6.547, 10.228], [6.858, 8.306, 2.888], [9.113, 8.072, 7.235], [8.796, 3.166, 8.095], [4.336, 4.099, 6.581], [0.23, 4.474, 2.115], [8.655, 4.011, 3.856], [10.088, 5.84, 7.641], [0.151, 10.534, 1.328], [6.455, 5.281, 2.392], [6.193, 7.913, 9.74], [9.665, 9.028, 3.528], [1.813, 1.542, 5.55], [0.391, 6.773, 1.993], [10.333, 3.65, 5.617], [4.475, 0.994, 2.262], [3.477, 10.042, 8.692], [4.775, 6.616, 4.275], [2.406, 8.53, 1.172], [7.839, 6.9, 0.388], [5.512, 4.792, 9.133], [5.693, 5.946, 6.3], [3.197, 1.783, 10.797], [2.995, 4.023, 10.526], [9.46, 2.204, 1.535]]}}, "run_times": ["melt and quenches on learned NEPs in LAMMPS, and an anneal on PET-MAD-S 1.6, 6 runs (100 atoms): 4,656 to 5,202 s each on 4 vCPUs (AMD EPYC).", "r²SCAN+rVV10 relaxation in VASP, 6 runs (100 atoms): 288 to 793 s each on 16 vCPUs (AMD EPYC, Intel Xeon).", "r²SCAN response to a field in VASP, with no result, 2 runs: 4,531 to 4,797 s each on 16 vCPUs (AMD EPYC).", "r²SCAN+rVV10 elastic constants in VASP, 6 runs (100 atoms): 464 to 819 s each on 16 vCPUs (AMD EPYC, Intel Xeon).", "HSE06 levels in VASP, 4 runs (100 atoms): 90 to 127 s each on 16 vCPUs (AMD EPYC).", "r²SCAN optical spectrum in VASP, 4 runs (100 atoms): 359 to 526 s each on 16 vCPUs (AMD EPYC).", "r²SCAN response to a field in VASP, 2 runs (100 atoms): 1,517 to 1,971 s each on 16 vCPUs (AMD EPYC).", "r²SCAN+rVV10 force constants in VASP, 2 runs (100 atoms): 489 to 763 s each on 16 vCPUs (AMD EPYC)."]}